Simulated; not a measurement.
{"formula": "Ca2Br3Cl", "space_group": "P-3m1", "property": "one free layer's structure and bands, and the energy to peel it off the crystal", "method": {"name": "r²SCAN+rVV10, with HSE06 for the gap that is marked so", "program": "dft", "known_error": "In our tests its exfoliation energies lay within the wide scatter of measurements for three crystals and 35% under the one measurement for a fourth, the gaps of 11 monolayers were on average a fifth narrower than tunnelling spectra give on a substrate (which itself narrows them), and the ionisation energies of three dichalcogenides were within 0.15 eV of the usual values on a substrate, so that with the narrow gaps their affinities came out 0.4 to 0.6 eV too large, while wide-gap BN's ionisation energy was 1.5 eV too small. Those tests were all without HSE06."}, "notes": ["The layer's values leave out spin–orbit coupling.", "The shortest contact between the crystal's layers is Br–Br.", "The layer was relaxed with about 14 Å of vacuum between its images, keeping its symmetry, and wasn't tested for distortions or unstable vibrations. Its cell is converged to about 0.3% by its stress, with any steps made between relaxations in fixed cells.", "The space group and the ground state are the bulk crystal's, as are the sizes of the errors in the later notes, though their warnings about the method hold for the layer too.", "The remaining notes are on the crystal's structure and ground state.", "The gap of a halide in r²SCAN+rVV10 is typically 25 to 35% too narrow, by our tests."], "caution": "Some of these results are doubtful; see the notes after them.", "structure": {"free_layer": {"layer_group_in_its_standard_setting": "p-3m1", "cell": {"a": 8.359, "b": 8.359, "gamma": 120.0}, "columns": ["element", "x", "y", "height_Å"], "atoms": [["Ca", 0.0, 0.0, 0.0], ["Ca", 0.0, 0.5, 0.0], ["Ca", 0.5, 0.0, 0.0], ["Ca", 0.5, 0.5, 0.0], ["Br", 0.1659, 0.3318, -1.594], ["Br", 0.1659, 0.8341, -1.594], ["Br", 0.6682, 0.8341, -1.594], ["Br", 0.3318, 0.1659, 1.594], ["Br", 0.8341, 0.1659, 1.594], ["Br", 0.8341, 0.6682, 1.594], ["Cl", 0.6667, 0.3333, -1.324], ["Cl", 0.3333, 0.6667, 1.324]], "relaxed_in": "r²SCAN+rVV10"}, "bulk_crystal": {"cell": {"a": 8.359, "c": 6.191}, "sites": [["Ca", "1a", 0, 0, 0], ["Ca", "3e", 0.5, 0, 0], ["Br", "6i", 0.1664, 0.8336, 0.2561], ["Cl", "2d", "1/3", "2/3", 0.7841]], "relaxed_in": "r²SCAN+rVV10", "starting_structure": "a calculated one from the Alexandria database"}}, "values": {"exfoliation_energy_meV_per_Å2": 9.5, "exfoliation_energy_meV_per_atom": 48, "exfoliation_energy_from_a_better_stacking_meV_per_Å2": 9.7, "layer_band_gap_eV": 5.64, "layer_gap_is_direct": true, "layer_valence_top_at": "Γ", "layer_conduction_bottom_at": "Γ", "layer_band_gap_hse06_eV": 6.51, "layer_ionisation_energy_eV": 8.06, "layer_electron_affinity_eV": 2.41, "layer_magnetic_order": "none", "layer_thickness_between_outermost_nuclei_Å": 3.19, "layer_strain_when_freed_percent": 0.0, "layer_spacing_in_the_crystal_Å": 6.19, "shortest_contact_between_layers_Å": 3.86}, "ground_state": {"method": "r²SCAN+rVV10", "program": "dft", "energy_above_hull_meV_per_atom": 12, "magnetic_order": "none"}, "notes_on_the_results": {"notes": ["By an estimate from runs of rigid layers, the crystal would gain 0.3 meV/Å² by sliding its layers to another stacking.", "Where the edges lie is less sure than the gap, since other valleys may come close.", "In HSE06, by the DFT code, at the same positions and without spin–orbit coupling, the layer's gap is 6.51 eV, direct or nearly so. The crystal's gap in HSE06 is 5.95 eV."]}, "run_times": {"this_property": ["r²SCAN+rVV10 single point, 9 runs (12 atoms): from 11 s (45 k-points) to 35 s (9 k-points, cell with vacuum) on 4 vCPUs (Intel Xeon), summing to 3.3 min.", "r²SCAN+rVV10 single point (12 atoms, 45 k-points): 7 s on 16 vCPUs (Intel Xeon).", "r²SCAN+rVV10 relaxation in a fixed cell, 2 runs (12 atoms, 9 k-points, cell with vacuum, 4 steps): 27 to 28 s each on 4 vCPUs (Intel Xeon).", "r²SCAN+rVV10 single point with band energies, 2 runs (12 atoms, 9 k-points, cell with vacuum): 15 s (bands at 19 k-points) and 26 s (bands at 43 k-points) on 16 vCPUs (Intel Xeon).", "HSE06 single point with band energies (12 atoms, 9 k-points, bands at 3 k-points, cell with vacuum): 41 s on 32 vCPUs (Intel Xeon).", "HSE06 single point (12 atoms, 18 k-points): 13 s on 16 vCPUs (Intel Xeon).", "Together these used 55 vCPU-minutes."]}}